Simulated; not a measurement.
{"formula": "Sr3Ca5Te8", "space_group": "R-3m", "property": "lattice thermal conductivity", "of": {"temperature_K": 600}, "method": {"name": "the phonons' Boltzmann equation with three-phonon, four-phonon and isotope scattering, and wave-like tunnelling between branches, on forces from r²SCAN+rVV10", "program": "The DFT code, phono3py 4.13 and FourPhonon 1.3, with our own scripts for the force constants", "known_error": "In our test of r²SCAN near 300 K on 44 crystals that are bonded in three dimensions, it lay typically 13% above single crystals' measured values and 50% above polycrystals', and one in ten was off by a factor of 2."}, "notes": ["Sr and Ca are ordered here on sites with like surroundings, over which a real sample may mix them at random. The conductivity is the ordered model's. Scattering by disorder is left out, so the disordered alloy's may be several times lower, above all where it mixes unlike masses.", "The conductivity is a mean over directions, for the perfect lattice as it is at 0 K, whether or not that survives to this temperature.", "The force constants were fitted to the forces in 84 randomly displaced supercells, with Born charges found by perturbation theory with r²SCAN.", "The strongest bonds set the cubic forces' share, which says little of a loosely held atom.", "The carriers' medians are weighted by the heat that each mode carries, and that of the free path needn't be the product of the other two. These medians follow whichever modes still carry the heat, so more scattering can raise them.", "Branches are counted from the lowest at each wavevector.", "The phonons' mesh has 441 wavevectors, and a listed mode's share of the heat is that of all its equivalent wavevectors together. The modes nearest Γ also stand for the longer waves that the mesh misses, so their shares, and those of the lowest frequencies, depend on the mesh. The four-phonon rates are sampled at random, so the lifetime and share of a mode that is scattered mostly that way can be far off.", "Tunnelling between branches is in the conductivity, and is left out of the shares of the heat and of the medians.", "This cell is nearly made up of copies of a smaller one, whose branches it folds together, so tunnelling's share isn't settled. In our test, on structures that a learned potential relaxed and with its forces, practically pure MgO, Si and AlN in cells of 16 to 64 atoms got 11 to 25% less conductivity than in their own cells, and up to 22% of it counted as tunnelling, against under 1%.", "An element's sites are numbered in the order in which the structure lists them.", "Wavevectors q are in the reciprocal axes of the conventional cell.", "The values leave out spin–orbit coupling.", "The remaining notes are on the crystal's structure and ground state.", "The gap in r²SCAN+rVV10 is typically 20 to 30% too narrow, by our tests.", "With spin–orbit coupling a gap in r²SCAN+rVV10 is usually too narrow, so it needn't be nearer the real one than the gap without."], "values": {"conductivity_W_per_m_K": 2.8, "conductivity_by_axis_W_per_m_K": {"a": 2.7, "b": 2.7, "c": 3.1}, "isotopically_pure_conductivity_W_per_m_K": 2.8, "conductivity_in_100_nm_grains_W_per_m_K": 2.1, "conductivity_by_axis_within_one_100_nm_grain_W_per_m_K": {"a": 2.1, "b": 2.1, "c": 2.2}, "frequency_below_which_heat_is_carried_in_100_nm_grains_cm-1": {"50%": 54, "90%": 96}, "percent_of_heat_by_the_lowest_three_branches_in_100_nm_grains": 48, "lattice_thermal_diffusivity_mm2_per_s": 2.3, "isochoric_heat_capacity_MJ_per_m3_K": 1.22, "heat_carriers": {"median_free_path_nm": 17, "median_speed_km_per_s": 1.9, "median_lifetime_ps": 8.7, "percent_of_heat_capacity_that_carries_half_the_heat": 3.2}, "frequency_below_which_heat_is_carried_cm-1": {"50%": 47, "90%": 91}, "percent_of_heat_by_frequency_cm-1": {"0 to 20": 14, "20 to 40": 25, "40 to 60": 31, "60 to 80": 16, "80 to 100": 10, "100 to 120": 3, "over 120": 2}, "percent_of_heat_by_branch": {"1": 28, "2": 16, "3": 15, "4": 6, "5": 6, "6": 3, "7 to 48": 26}, "modes_that_carry_the_most_heat": [{"branch": 2, "at": "q = (0, 1/7, 1/3)", "equivalent_wavevectors": 6, "frequency_cm-1": 15, "speed_km_per_s": 1.9, "lifetime_ps": 170, "percent_of_heat": 4.2}, {"branch": 1, "at": "q = (0, 1/7, 1/3)", "equivalent_wavevectors": 6, "frequency_cm-1": 15, "speed_km_per_s": 1.9, "lifetime_ps": 160, "percent_of_heat": 3.7}, {"branch": 1, "at": "q = (1/7, 1/7, 0)", "equivalent_wavevectors": 6, "frequency_cm-1": 21, "speed_km_per_s": 1.9, "lifetime_ps": 140, "percent_of_heat": 3.0}, {"branch": 3, "at": "q = (0, 0, 1/3)", "equivalent_wavevectors": 2, "frequency_cm-1": 19, "speed_km_per_s": 3.7, "lifetime_ps": 93, "percent_of_heat": 3.0}, {"branch": 1, "at": "q = (1/7, 2/7, 1/3)", "equivalent_wavevectors": 12, "frequency_cm-1": 32, "speed_km_per_s": 1.7, "lifetime_ps": 58, "percent_of_heat": 1.6}, {"branch": 1, "at": "q = (1/7, 0, 2/3)", "equivalent_wavevectors": 6, "frequency_cm-1": 23, "speed_km_per_s": 2.0, "lifetime_ps": 70, "percent_of_heat": 1.4}, {"branch": 1, "at": "q = (1/7, 1/7, 1)", "equivalent_wavevectors": 12, "frequency_cm-1": 35, "speed_km_per_s": 1.7, "lifetime_ps": 43, "percent_of_heat": 1.2}, {"branch": 3, "at": "q = (1/7, 0, 1/3)", "equivalent_wavevectors": 6, "frequency_cm-1": 30, "speed_km_per_s": 3.8, "lifetime_ps": 12, "percent_of_heat": 1.2}], "heat_capacity_weighted_anharmonic_linewidth_percent_of_frequency": 3.3, "that_linewidth_without_four_phonon_scattering_percent": 1.9, "cubic_forces_at_classical_thermal_displacements_percent_of_harmonic": 28, "four_phonon_percent_of_heat_carrying_phonons_scattering": 16, "tunnelling_percent_of_conductivity": null}, "structure": {"cell": {"a": 9.147, "c": 22.417}, "sites": [["Sr", "9d", 0.5, 0, 0.5], ["Ca", "3a", 0, 0, 0], ["Ca", "3b", 0, 0, 0.5], ["Ca", "9e", 0.5, 0, 0], ["Te", "6c", 0, 0, 0.2543], ["Te", "18h", 0.1638, 0.8362, 0.5862]], "relaxed_in": "r²SCAN+rVV10", "starting_structure": "a calculated one from the Alexandria database"}, "ground_state": {"method": "r²SCAN+rVV10", "program": "dft", "energy_above_hull_meV_per_atom": 9, "magnetic_order": "none"}, "notes_on_the_results": {"notes": ["The conductivity would be 20% higher without four-phonon scattering, and 1% lower in the relaxation-time approximation.", "Our own correction for the longest sound waves, which phono3py's mesh samples poorly, gives 6% of the conductivity.", "The grains' walls are taken to scatter every phonon. The conductivity in grains includes 0.32 W/(m K) of tunnelling, which was calculated again with the walls' scattering added to the modes' widths. The values by axis within one grain include tunnelling.", "Tunnelling isn't calculated again for the mean values without four-phonon scattering and with one isotope of each element, but is held at 0.32 W/(m K).", "By the fitted force constants, the lowest optical mode at Γ is 53 cm⁻¹, moving the atoms mostly perpendicular to c, with 65% of its kinetic energy on Te (65% on Te2) and 27% on Sr; and the lowest mode of the waves that double the cell, at q = (0, 1/2, 1), is 41 cm⁻¹, moving the atoms mostly perpendicular to c, with 66% of its kinetic energy on Te (34% on Te1 and 33% on Te2) and 24% on Sr. A mode can be low because its atoms are heavy, so these shares needn't show which atom is held most loosely.", "A separate calculation of its harmonic spectrum, by frozen waves, found no imaginary mode at its own wavevectors."]}, "run_times": {"this_property": ["Drawing of randomly displaced supercells: 1 s on 4 vCPUs (AMD EPYC).", "r²SCAN+rVV10 single point, 88 runs: from 11 s (48 atoms, 4 k-points) to 67 s (80 atoms, 9 k-points) on 16 vCPUs (AMD EPYC), summing to 32 min.", "r²SCAN DFPT permittivity and Born charges with their ground state (16 atoms, 3×3×3 k-mesh, further k-points of its own for the field's response): 47 s on 16 vCPUs (AMD EPYC).", "phono3py and FourPhonon, phonon Boltzmann transport with three-phonon scattering and randomly sampled four-phonon processes, after a fit of force constants to given forces (16 atoms, 441 three-phonon q-points): 2.3 min on 16 vCPUs (AMD EPYC).", "Together these used 9.4 vCPU-hours."]}}